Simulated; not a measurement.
{"formula": "Ag4ZnAl7", "space_group": "P-3m1", "property": "Bader charges", "method": {"name": "r²SCAN, with Bader's analysis of the density", "program": "our DFT code", "known_error": "In our tests on over 100 crystals, our DFT code's and VASP's mean charges of an element differed by 0.01 e in the median, and by about 0.3 e at most, in perchlorates, where our DFT code's match a calculation with all the electrons."}, "notes": ["Sites are numbered by element in the order of the structure's list, and are given only where an element's atoms differ by 0.05 e or more.", "A Bader charge is not an oxidation state: in a salt it's usually smaller, and in an alloy it also counts how the atoms share the space.", "Our own script averages the atoms' charges, and gives any maximum of the density on a bond between two like atoms of a non-metal or metalloid to those atoms.", "Electrons between the atoms, as in an electride, count as an atom's unless the density has a maximum there."], "structure": {"cell": {"a": 2.941, "c": 26.033}, "sites": [["Ag", "2d", "1/3", "2/3", 0.1641], ["Ag", "2d", "1/3", "2/3", 0.4156], ["Zn", "1a", 0, 0, 0], ["Al", "1b", 0, 0, 0.5], ["Al", "2c", 0, 0, 0.2476], ["Al", "2d", "1/3", "2/3", 0.6682], ["Al", "2d", "1/3", "2/3", 0.9197]], "relaxed_in": "r²SCAN", "starting_structure": "a calculated one from the Alexandria database"}, "values": {"mean_charges_e": {"Ag": -0.84, "Zn": -0.66, "Al": 0.57}, "charges_of_unlike_sites_e": {"Al1": 0.8, "Al2": 0.44, "Al3": 0.42, "Al4": 0.76}, "mean_basin_volumes_Å3": {"Ag": 20.3, "Zn": 18.1, "Al": 13.7}}, "ground_state": {"method": "r²SCAN", "program": "our DFT code", "energy_above_hull_meV_per_atom": 17, "magnetic_order": "none"}, "run_times": {"this_property": ["Our DFT code, r²SCAN single point with Bader charges (12 atoms, 576 k-points): 40 s on 4 vCPUs (AMD EPYC)."]}}